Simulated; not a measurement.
{"formula": "MgAg2Ga2", "space_group": "I4/mmm", "property": "orbital make-up of the electronic states", "method": {"name": "r²SCAN, with Löwdin's projections of the states", "program": "our DFT code", "known_error": "In our tests on 61 crystals, our DFT code and VASP agreed within 0.05 eV on a centre and 1 point on a share nine times in ten, but another choice of orbitals often changes a share by 10 to 60% of itself, and typically moves a centre by 0.1 eV, or by 0.3 for an early metal's d and 0.7 for a metal's p."}, "notes": ["Our DFT code projects the states on free atoms' orbitals, made orthogonal by Löwdin's method, and our own script averages over energy, so counts and shares are approximate.", "A shell's centre is the mean energy of the middle 80% of its filled states, over all its element's atoms, and its marks are the means around their 10% and 90% points. Its count includes its share of the bonds, so a formally empty shell has one too.", "Energies are from the Fermi level, and states are counted down to −12 eV, or −17 for Ga 4s and Ga 4p. A shell may have gaps between its marks, so its centre is a mean and needn't be a level. Weight in a distant band can pull a mark far out, and the centre too.", "Densities of states are of both spins, and are converged to about 5%, except beside narrow peaks and in dips. Those at the Fermi level are averaged over about 0.1 eV, so beside a steep edge they take in its tail.", "The rest of the states lies in shells that aren't named, such as most elements' outer s, or in no orbital, as between the atoms. Most metals' empty p shells aren't projected on, so their neighbours' counts and shares take in part of that weight."], "structure": {"cell": {"a": 3.727, "c": 13.438}, "sites": [["Mg", "2a", 0, 0, 0], ["Ag", "4e", 0, 0, 0.3986], ["Ga", "4d", 0, 0.5, 0.25]], "relaxed_in": "r²SCAN", "starting_structure": "a calculated one from the Alexandria database"}, "values": {"filled_shells": {"Ag 4d": {"electrons_per_atom": 9.8, "centre_eV": -5.42, "lower_mark_eV": -6.2, "upper_mark_eV": -4.4}, "Ga 4s": {"electrons_per_atom": 1.2, "centre_eV": -6.41, "lower_mark_eV": -10.2, "upper_mark_eV": -1.4}, "Ga 4p": {"electrons_per_atom": 2.4, "centre_eV": -3.79, "lower_mark_eV": -8.5, "upper_mark_eV": -0.5}}, "states_at_the_fermi_level_per_eV_per_atom": 0.34, "mean_states_per_eV_per_atom_in_ranges_from_the_fermi_level": {"−1.5 to 0 eV": 0.32, "−0.3 to 0 eV": 0.34, "0 to 0.3 eV": 0.36, "0 to 1.5 eV": 0.27}, "shares_at_the_fermi_level_percent": {"Ga 4p": 55, "Ga 4s": 9, "Ag 4d": 7, "the rest": 29}, "states_at_the_fermi_level_per_eV_per_atom_of_its_element": {"Ag 4d": 0.059, "Ga 4s": 0.077, "Ga 4p": 0.46}}, "ground_state": {"method": "r²SCAN", "program": "our DFT code", "energy_above_hull_meV_per_atom": 105, "magnetic_order": "none"}, "notes_on_the_results": {"notes": ["Within 1.5 eV of the Fermi level the density of states, per eV and atom and averaged over about 0.1 eV, is highest (0.36) at +0.15 eV. Within 1.5 eV of the Fermi level it is lowest (0.18) at +1.00 eV."]}, "run_times": {"this_property": ["Our DFT code, r²SCAN single point with density of states (5 atoms, 10×10×10 k-mesh, 18×18×18 k-mesh for the density of states): 14 s on 16 vCPUs (Intel Xeon)."]}}